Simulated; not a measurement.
{"formula": "SiBr2F10", "space_group": "P2_1/c", "property": "refractive index and optical absorption", "method": {"name": "r²SCAN+rVV10 by independent particles, moved to HSE06's gap, without excitons, local fields, phonons or spin–orbit coupling", "program": "dft", "known_error": "In our tests on three crystals of molecules or rare-gas atoms the refractive index was 6 to 9% too high, partly because their relaxed cells are denser than the measured ones."}, "notes": ["Local fields, which are strong in a molecule or a molecular ion, would lower the index most along its bonds, and can halve the birefringence.", "The onsets rest on HSE06's gap, which is too narrow in such crystals, and leave out excitons, which lower a real edge and so take back much of that error, or reverse it. In our two tests, that gap lay 0.3 and 0.4 eV above the measured edge of absorption.", "Coordinates of k are in the reciprocal axes of the conventional cell.", "The remaining notes are on the crystal's structure and ground state.", "In a crystal of molecules, the gap in r²SCAN+rVV10 was typically 35 to 45% narrower than by G₀W₀ in our tests."], "structure": {"cell": {"a": 4.937, "b": 12.602, "c": 6.264, "beta": 114.22}, "sites": [["Si", "2a", 0, 0, 0], ["Br", "4e", 0.3321, 0.1343, 0.6738], ["F", "4e", 0.0227, 0.1798, 0.4329], ["F", "4e", -0.0042, 0.0357, 0.7321], ["F", "4e", 0.2564, 0.5978, 0.5266], ["F", "4e", 0.2701, 0.0841, 0.1343], ["F", "4e", 0.4331, 0.714, 0.9036]], "relaxed_in": "r²SCAN+rVV10", "starting_structure": "a guess, made by putting other elements into another crystal's structure, and relaxing or resizing it with learned potentials"}, "values": {"refractive_index_at_long_wavelengths": 1.61, "electronic_permittivity": 2.58, "refractive_index_at_589_nm": 1.63, "refractive_index_at_589_nm_by_polarisation": {"along b": 1.54, "at 6° from c": 1.57, "nearly perpendicular to the bc plane": 1.77}, "birefringence_at_long_wavelengths": 0.222, "birefringence_at_589_nm": 0.238, "abbe_number": 39, "onset_of_direct_absorption_at_1_per_μm_eV": 5.31, "onset_above_band_gap_eV": 0.28, "onset_of_direct_absorption_at_10_per_μm_eV": 6.2, "direct_absorption_at_589_nm_per_μm": 0, "efficiency_of_an_ideal_solar_cell_0.5_μm_thick_by_direct_absorption_percent": 0.0}, "ground_state": {"method": "r²SCAN+rVV10", "program": "dft", "energy_above_hull_meV_per_atom": 2, "magnetic_order": "none"}, "notes_on_the_results": {"notes": ["Every transition is moved up by 1.39 eV, which makes the least direct gap 5.11 eV, as in HSE06. The band gap in HSE06 is 5.03 eV, and without phonons nothing is absorbed between the two.", "The transition across r²SCAN+rVV10's least direct gap, at the zone-boundary point k = (0.5, 0, 0), is forbidden or nearly so: its Kane energy 2|p|²/m is under 0.01 eV. The first transition at that point whose mean Kane energy is 1 eV or more lies 1.73 eV higher.", "Some polarisation reaches 1 per μm at 5.24 eV, and at 5.40 eV all of them do, a spread of 0.16 eV. The first polarisation lies along b and the last at 55° from a, 90° apart.", "Up to 12 eV, the mean ε₂, smoothed by 0.1 eV, has peaks of 2.8 at 6.8 eV, 3.7 at 7.7 eV and 1.2 at 10.5 eV."]}, "run_times": {"this_property": ["HSE06 single point with band energies (26 atoms, 18 k-points, bands at 7 k-points): 32 s on 16 vCPUs (Intel Xeon).", "r²SCAN+rVV10 single point with independent-particle optics (26 atoms, 48 k-points, 165 bands, k·p interpolation between the k-points): 26 s on 16 vCPUs (Intel Xeon).", "r²SCAN+rVV10 single point with independent-particle optics (26 atoms, 48 k-points, 1 k-point for the optics, 45 empty bands): 29 s on 16 vCPUs (Intel Xeon).", "Together these used 23 vCPU-minutes."]}}